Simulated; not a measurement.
{"formula": "MgAl2Te4", "space_group": "I-42m", "property": "dielectric response", "method": {"name": "r²SCAN perturbation theory for the field, and r²SCAN+rVV10 finite displacements for the vibrations, at 0 K", "program": "dft", "known_error": "In our tests against measurements, in r²SCAN, electronic permittivities of main-group and closed-shell compounds were typically 4% too high (65 crystals), and static ones under 20 were 4% off (85, mostly measured at room temperature)."}, "notes": ["The indices and the reflectance, at normal incidence, hold well below the gap and above the vibrations, and the polarisability is by Clausius and Mossotti's relation. A single permittivity is a mean over directions, and the single index and the reflectance follow from the mean electronic permittivity. The principal indices are listed lowest first, and the birefringence is their spread.", "Tensors have x along a and y in the plane of a and b, and a Born tensor is that of the atom at its site's listed position, with a row for each direction of the field.", "The listed frequencies are harmonic, at Γ and transverse, with each degenerate set given once. Stability away from Γ wasn't calculated.", "The static permittivity is for a cell that keeps its shape, so it leaves out any part from a piezoelectric strain.", "The values leave out spin–orbit coupling.", "The remaining notes are on the crystal's structure and ground state.", "The gap in r²SCAN+rVV10 is typically 20 to 30% too narrow, by our tests.", "With spin–orbit coupling a gap in r²SCAN+rVV10 is usually too narrow, so it needn't be nearer the real one than the gap without."], "caution": "The crystal's structure or ground state is in some doubt; see the notes after the results.", "structure": {"cell": {"a": 5.959, "c": 12.593}, "sites": [["Mg", "2a", 0, 0, 0], ["Al", "4d", 0, 0.5, 0.25], ["Te", "8i", 0.2279, 0.2279, 0.3759]], "relaxed_in": "r²SCAN+rVV10", "starting_structure": "a calculated one from the Alexandria database"}, "values": {"static_permittivity": 8.61, "electronic_permittivity": 6.39, "ionic_permittivity": 2.22, "refractive_index": 2.53, "principal_refractive_indices": [2.479, 2.552, 2.552], "birefringence": 0.073, "reflectance_below_the_gap": 0.188, "electronic_polarisability_Å3_per_formula_unit": 34.3, "static_permittivity_tensor": [[8.81, 0, 0], [0, 8.81, 0], [0, 0, 8.2]], "electronic_permittivity_tensor": [[6.51, 0, 0], [0, 6.51, 0], [0, 0, 6.14]], "born_charges_e": [{"site": "Mg", "mean": 1.96, "tensor": [[1.69, 0, 0], [0, 1.69, 0], [0, 0, 2.5]]}, {"site": "Al", "mean": 2.36, "tensor": [[2.65, -0.26, 0], [0.26, 2.65, 0], [0, 0, 1.8]]}, {"site": "Te", "mean": -1.67, "tensor": [[-1.74, 0.64, -0.29], [0.64, -1.74, -0.29], [-0.26, -0.26, -1.53]]}], "infrared_active_frequencies_cm-1": [64, 86, 94, 243, 256, 271, 305, 361], "permittivity_that_each_adds": [0.04, 0.0, 0.11, 0.47, 0.01, 1.48, 0.01, 0.11], "other_optical_frequencies_cm-1": [83, 102, 136, 140, 279], "highest_polar_longitudinal_frequency_cm-1": 372}, "ground_state": {"method": "r²SCAN+rVV10", "program": "dft", "energy_above_hull_meV_per_atom": 17, "magnetic_order": "none"}, "notes_on_the_results": {"notes": ["Of the 2.22 that the ions add to the mean permittivity, 1.48 comes from the vibration at 271 cm⁻¹ (kinetic energy 72% Al, 16% Te and 12% Mg) and 0.47 from that at 243 cm⁻¹ (82% Mg and 16% Te). The lowest vibration that adds 0.1 or more is at 94 cm⁻¹ (90% Te), and adds 0.11. The polar vibrations' mean frequency, weighted by what each adds and taken over inverse squares, is 228 cm⁻¹. That leaves out those under 94 cm⁻¹, which together add only 0.04.", "The lowest optical vibration's kinetic energy is 88% Te, and the highest one's 89% Al.", "The remaining notes are on the crystal's structure and ground state.", "The crystal lies 17 meV per atom above another structure of this formula, one built by analogy with a form of ZnAl₂Te₄, in space group I-4."]}, "run_times": {"this_property": ["r²SCAN+rVV10 finite-difference Γ-point phonons with their ground state (7 atoms, 75 k-points): 33 s on 16 vCPUs (Intel Xeon).", "r²SCAN DFPT permittivity and Born charges with their ground state (7 atoms, 75 k-points, further k-points of its own for the field's response): 67 s on 4 vCPUs (Intel Xeon).", "Together these used 13 vCPU-minutes."]}}